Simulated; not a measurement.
{"formula": "MnAu6Al", "space_group": "I4/mmm", "property": "optical response and colour of a metal", "method": {"name": "r²SCAN", "program": "dft", "known_error": "In our tests on 21 metals, its reflectance near 633 nm missed the measured one by 4 percentage points in the median, but by 19 to 28 in copper, TiN and AuAl₂, and in an earlier test by 38 in VN."}, "notes": ["The spectrum is that of independent particles, without local fields or spin–orbit coupling. The free electrons' damping isn't calculated, but taken as 0.1 eV. The transitions between bands are smeared by 0.1 eV, and their lifetimes, which would smooth peaks and dips, are left out.", "A reflectance is a flat surface's at normal incidence, and the colour is that of its mirror reflection in daylight. They and ε are means over polarisations. The film is free-standing and has that mean ε, and the sunlight is AM1.5G. The sphere is far smaller than the wavelength, and a value for a range is a mean over photon energy.", "r²SCAN puts the filled d bands of Au too high, so any transitions from them begin too low, in a true metal by some tenths of an eV. These are the figures of the magnetic order that is given, and can change much with that order. The plasma energy and colour can be far off if the moments are false.", "The lowest plasmon is taken as the first energy at which ε₁ rises through zero with an ε₂ under 2, or under 5 if that zero is sharp.", "The remaining notes are on the crystal's structure and ground state.", "r²SCAN can give a metal moments that are too large, or that the real one lacks, and can choose the wrong order."], "structure": {"cell": {"a": 4.577, "c": 12.843}, "sites": [["Mn", "2a", 0, 0, 0], ["Au", "4e", 0, 0, 0.2495], ["Au", "8g", 0, 0.5, 0.1146], ["Al", "2b", 0, 0, 0.5]], "relaxed_in": "r²SCAN", "starting_structure": "a calculated one from the Alexandria database"}, "values": {"unscreened_plasma_energy_of_free_electrons_eV": 6.89, "least_unscreened_plasma_energy_over_polarisations_eV": 6.48, "polarisation_of_plasmon_and_onset": "none, as they are those of the mean ε", "lowest_plasmon_eV": null, "interband_onset_eV": null, "reflectance_percent": {"450 nm": 51, "550 nm": 59, "633 nm": 66, "650 nm": 68}, "permittivity_at_633_nm": {"ε1": -10, "ε2": 12}, "interband_ε2": {"0.5 eV": 68, "0.75 eV": 37, "1 eV": 25, "1.25 eV": 24, "1.5 eV": 19, "2 eV": 11, "3 eV": 9.4, "5 eV": 5.4}, "plasmonic_quality_−ε1/ε2_at_633_nm": 0.84, "colour_CIELAB": {"L*": 81, "a*": 1, "b*": 7, "C*": 7}, "sunlight_absorbed_by_an_opaque_piece_percent": 30, "daylight_through_a_10_nm_film_percent": 33, "width_of_hyperbolic_range_eV": 0.0, "absorption_of_a_small_sphere_in_water_um2_per_um3": {"400 to 700 nm": 23, "700 to 1350 nm": 3.8}, "mean_interband_ε2_from_800_to_2500_nm": 32}, "ground_state": {"method": "r²SCAN", "program": "dft", "energy_above_hull_meV_per_atom": 28, "magnetic_order": "ferromagnetic"}, "notes_on_the_results": {"notes": ["The free electrons' plasma energy is 6.89 eV (7.1 across c and 6.5 along c). The mean ε₁ first rises through zero at 6.14 eV, but with an ε₂ of 4.4 that is too damped to count as a plasmon. With such a loss a zero counts only if its width is under a fifth of its energy, and this one's width is more than that energy. The mean ε has no plasmon up to 24 eV.", "The mean ε₂ of the transitions between bands is already over 1 at 0.3 eV, the lowest energy that is looked at, so no onset is given.", "At 633 nm, depending on the polarisation, it reflects 63% across c and 72% along c, a contrast of 9 points.", "The absorption of a small sphere of it in water has no strong, clear peak between 0.5 and 5 eV, but rises to 87 μm² per μm³ by 5 eV. The sphere's plasmon needs ε₁ near −3.5 and a small ε₂.", "From 6.00 eV to 6.24 eV, ε₁ is negative for one polarisation and positive for another, and that is the widest of several such stretches. But to count as hyperbolic it has to be larger in size than ε₂ in both, and no such range is 0.05 eV wide. Within that stretch it comes nearest at 6.11 eV, where ε is −0.13 + 4.3i across c and 0.15 + 4.6i along c.", "The remaining notes are on the crystal's structure and ground state.", "The crystal's relaxation began in space group Fmmm with 8 atoms in the primitive cell, and ended within 0.03 Å of the higher symmetry of space group I4/mmm."]}, "run_times": {"this_property": ["r²SCAN single point with independent-particle optics (8 atoms, 784 k-points, 392-point k-mesh for the optics, 117 bands, k·p interpolation between the k-points, spin-polarised): 2.2 min on 4 vCPUs (AMD EPYC)."]}}